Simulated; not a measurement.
{"material": "amorphous Zr₀.₇Mg₀.₃O₁.₇ on 4H-SiC", "family": "amorphous insulators on GaN and silicon carbide", "design": {"channel": "4H-SiC", "host": "Zr", "guest": "Mg", "share": 0.3, "nitrogen": 0}, "what": "one cell of amorphous Zr₀.₇Mg₀.₃O₁.₇", "formula": "Mg12Zr28O68", "method": "Quenched from the melt with the learned potential PET-MAD, which also gave the vibrations, and relaxed with its cell in r²SCAN (our DFT code). The gap with vibrations is from one snapshot, so its difference from the gap at rest is noisy. A gap is at Γ. It passes over one filled level for every 20 anions, and up to as many empty ones that are spread over fewer than ten atoms. The optical permittivity is from r²SCAN in VASP.", "check_against_measurements": {"summary": "Barriers for holes were compared with 18 photoemission values from three groups, mostly of simple oxides on GaN. A change of insulator within one group's values was 0.63 eV off, against 1.03 eV for predicting no change, but among the metal oxides alone it was hardly better than predicting no change. Barriers for electrons failed the same check (1.6 eV off, no better than no change), and oxynitrides, the interface's own dipole and the other properties are unchecked.", "properties": {"barrier for holes": {"bar": "missed, with an error in a change of 0.63 eV, where 0.5 was allowed and predicting no change gives 1.03", "least_change_taken_as_resolved": "0.65 eV"}}, "failed": {"barrier for electrons": "an error in a change of 1.63 eV, against a bar of 0.50 and 1.60 for predicting no change"}}, "known_limit": "Against 12 measured cases on GaN and SiC, ten of this method's conduction edges were within about 0.8 eV, as often high as low. MgO's was about 3 eV too low, and that of an oxide of Al and Ti 1.5 eV too high. So a change in the barrier for electrons between insulators was no better than predicting none.", "caveats": ["By our own rule, a cell is partly crystallised if its cations' strongest Bragg peak is over half a perfect crystal's. Glassy ones have 0.15 to 0.4 of it, and some lie between.", "The hybrid's gaps of these glasses can miss those of real films by about 2 eV either way. Silica's is 9.9 eV against a measured 8.9 (Afanas'ev and Stesmans, 2000), and MgO's barriers on GaN are 2.3 eV for holes and 0.1 for electrons, against a measured 1.2 and 2.8 (Supardan and colleagues, 2019)."], "quench_ps": 14.1, "partly_crystallised": false, "density_g_cm3": 4.94, "optical_permittivity_zz": 4.255, "gap_ev": {"r2scan": 4.318, "hse06": 5.393, "dielectric_dependent_pbe0": 5.685, "dielectric_dependent_pbe0_with_vibrations": 5.64}, "cations": {"Mg": {"anions_around": 5.167, "median_bond_angstrom": 2.053}, "Zr": {"anions_around": 6.607, "median_bond_angstrom": 2.125}}, "largest_force_left_ev_angstrom": 0.033, "structure_from_learned_potential": {"lattice_angstrom": [[10.992, 0.0, 0.0], [0.0, 10.992, 0.0], [0.0, 0.0, 10.992]], "sites_fractional": [["Mg", 0.4165, 0.0387, 0.6293], ["O", 0.6363, 0.5654, 0.8762], ["O", 0.0609, 0.6052, 0.5462], ["Mg", 0.8105, 0.398, 0.6332], ["Zr", 0.9614, 0.2093, 0.1438], ["O", 0.0272, 0.2969, 0.3266], ["O", 0.6332, 0.9865, 0.6664], ["Zr", 0.3407, 0.7631, 0.1898], ["O", 0.8416, 0.3216, 0.4813], ["O", 0.7769, 0.7522, 0.6868], ["O", 0.3497, 0.1917, 0.5206], ["O", 0.2597, 0.9402, 0.5933], ["O", 0.1022, 0.3755, 0.5383], ["O", 0.7259, 0.966, 0.1893], ["Zr", 0.9122, 0.1428, 0.8171], ["Mg", 0.8873, 0.8959, 0.5572], ["Zr", 0.1778, 0.4984, 0.152], ["O", 0.6394, 0.4314, 0.6677], ["Mg", 0.216, 0.5103, 0.5975], ["Zr", 0.4525, 0.3556, 0.6178], ["O", 0.6115, 0.2288, 0.9607], ["Mg", 0.1177, 0.9265, 0.088], ["Zr", 0.9673, 0.4583, 0.9081], ["Zr", 0.694, 0.8907, 0.8039], ["O", 0.7298, 0.1363, 0.401], ["O", 0.626, 0.4833, 0.1096], ["O", 0.8601, 0.6001, 0.0451], ["Zr", 0.94, 0.6544, 0.6763], ["O", 0.0863, 0.0927, 0.7614], ["O", 0.2831, 0.3428, 0.7068], ["O", 0.2035, 0.6748, 0.0943], ["O", 0.4851, 0.7555, 0.0528], ["Zr", 0.3019, 0.4348, 0.8734], ["Zr", 0.6991, 0.3239, 0.3435], ["O", 0.4336, 0.0932, 0.0406], ["Zr", 0.6481, 0.6592, 0.0463], ["O", 0.5727, 0.2746, 0.4837], ["O", 0.5304, 0.7707, 0.7712], ["O", 0.4761, 0.3739, 0.8297], ["Zr", 0.9221, 0.7653, 0.9894], ["Mg", 0.8856, 0.907, 0.2757], ["O", 0.2808, 0.3397, 0.2088], ["Mg", 0.1327, 0.2484, 0.671], ["Zr", 0.6125, 0.8971, 0.3314], ["Zr", 0.6687, 0.3788, 0.8571], ["Zr", 0.9855, 0.4631, 0.423], ["O", 0.3667, 0.0295, 0.8073], ["Zr", 0.4325, 0.6077, 0.4447], ["O", 0.8535, 0.9688, 0.8177], ["O", 0.8535, 0.5081, 0.7597], ["Zr", 0.4656, 0.441, 0.1906], ["Zr", 0.9326, 0.1606, 0.4322], ["Mg", 0.3588, 0.7062, 0.6997], ["O", 0.7679, 0.2438, 0.7349], ["Zr", 0.4497, 0.1857, 0.8742], ["O", 0.951, 0.0738, 0.2757], ["O", 0.6022, 0.6772, 0.5073], ["O", 0.0064, 0.3888, 0.1044], ["O", 0.3514, 0.4339, 0.4736], ["O", 0.4732, 0.7753, 0.3268], ["O", 0.1034, 0.1347, 0.5006], ["O", 0.0272, 0.8872, 0.4317], ["O", 0.6885, 0.7145, 0.2229], ["O", 0.0792, 0.8623, 0.9243], ["O", 0.8391, 0.5641, 0.5232], ["O", 0.0185, 0.8277, 0.671], ["O", 0.1475, 0.4887, 0.9654], ["O", 0.3738, 0.488, 0.0409], ["O", 0.5153, 0.0281, 0.2388], ["O", 0.5228, 0.008, 0.4713], ["Zr", 0.4168, 0.8999, 0.9369], ["O", 0.2884, 0.8087, 0.8301], ["O", 0.2887, 0.6834, 0.5227], ["Zr", 0.4599, 0.1508, 0.3782], ["Zr", 0.6821, 0.1382, 0.589], ["O", 0.295, 0.2589, 0.9541], ["O", 0.007, 0.6471, 0.8554], ["O", 0.0126, 0.3163, 0.7992], ["O", 0.2814, 0.1115, 0.3096], ["O", 0.7777, 0.257, 0.1894], ["O", 0.9738, 0.8371, 0.1427], ["O", 0.5942, 0.9804, 0.9402], ["O", 0.5322, 0.267, 0.2376], ["O", 0.5826, 0.4938, 0.3516], ["O", 0.5181, 0.1875, 0.6944], ["O", 0.8141, 0.3734, 0.9619], ["Mg", 0.1341, 0.7145, 0.4175], ["Zr", 0.1845, 0.9806, 0.4331], ["O", 0.8654, 0.0743, 0.5882], ["O", 0.2961, 0.909, 0.0757], ["O", 0.4551, 0.5594, 0.6395], ["O", 0.7776, 0.8363, 0.4118], ["Zr", 0.6257, 0.6234, 0.6955], ["O", 0.892, 0.1366, 0.9941], ["Zr", 0.2847, 0.1691, 0.1239], ["Mg", 0.2072, 0.2763, 0.4166], ["Zr", 0.1467, 0.9228, 0.7573], ["Mg", 0.8157, 0.4444, 0.127], ["O", 0.2477, 0.5794, 0.7699], ["O", 0.1214, 0.1089, 0.0979], ["O", 0.0908, 0.5624, 0.3062], ["O", 0.3536, 0.5779, 0.2632], ["Mg", 0.1794, 0.6821, 0.9094], ["O", 0.2254, 0.8393, 0.3109], ["O", 0.745, 0.7899, 0.9592], ["Zr", 0.7261, 0.6297, 0.3806], ["Zr", 0.6273, 0.0932, 0.1022], ["O", 0.8186, 0.4781, 0.3044]]}, "structure_after_r2scan": {"lattice_angstrom": [[10.956, -0.209, -0.214], [-0.209, 11.152, -0.177], [-0.214, -0.177, 10.833]], "sites_fractional": [["Mg", 0.3907, 0.0473, 0.6213], ["O", 0.6465, 0.5509, 0.871], ["O", 0.0757, 0.6056, 0.5511], ["Mg", 0.8414, 0.3546, 0.6641], ["Zr", 0.9481, 0.2224, 0.1415], ["O", 0.0123, 0.3006, 0.3305], ["O", 0.6801, 0.9574, 0.6463], ["Zr", 0.3382, 0.775, 0.203], ["O", 0.8276, 0.3118, 0.4834], ["O", 0.7834, 0.7416, 0.6949], ["O", 0.3475, 0.1952, 0.5232], ["O", 0.2385, 0.948, 0.5807], ["O", 0.0885, 0.3798, 0.5499], ["O", 0.7151, 0.9602, 0.1902], ["Zr", 0.9099, 0.1255, 0.821], ["Mg", 0.8642, 0.913, 0.5778], ["Zr", 0.1686, 0.5087, 0.1551], ["O", 0.6537, 0.4059, 0.6715], ["Mg", 0.2209, 0.5027, 0.606], ["Zr", 0.4578, 0.3449, 0.6193], ["O", 0.6073, 0.2218, 0.9683], ["Mg", 0.1077, 0.9482, 0.0837], ["Zr", 0.9761, 0.4686, 0.9078], ["Zr", 0.6867, 0.8736, 0.8111], ["O", 0.7403, 0.0746, 0.4223], ["O", 0.621, 0.459, 0.0847], ["O", 0.9298, 0.6026, 0.0444], ["Zr", 0.9483, 0.6613, 0.6681], ["O", 0.0893, 0.0927, 0.775], ["O", 0.2824, 0.346, 0.7034], ["O", 0.2075, 0.6789, 0.0977], ["O", 0.468, 0.7758, 0.0564], ["Zr", 0.3187, 0.4429, 0.8735], ["Zr", 0.6918, 0.3353, 0.3394], ["O", 0.4207, 0.0969, 0.0403], ["Zr", 0.5994, 0.6497, 0.0212], ["O", 0.5784, 0.2646, 0.4765], ["O", 0.5484, 0.7431, 0.7743], ["O", 0.4822, 0.3617, 0.8254], ["Zr", 0.9257, 0.7698, 0.9775], ["Mg", 0.8779, 0.9185, 0.268], ["O", 0.2844, 0.3624, 0.1792], ["Mg", 0.1218, 0.2488, 0.6796], ["Zr", 0.6169, 0.9243, 0.3516], ["Zr", 0.6727, 0.3661, 0.8747], ["Zr", 0.9797, 0.4643, 0.4265], ["O", 0.3452, 0.0309, 0.8041], ["Zr", 0.4385, 0.5931, 0.4466], ["O", 0.8582, 0.9478, 0.8383], ["O", 0.8598, 0.5105, 0.7478], ["Zr", 0.4655, 0.4451, 0.1793], ["Zr", 0.9279, 0.1536, 0.4329], ["Mg", 0.3814, 0.6995, 0.7086], ["O", 0.7564, 0.2249, 0.7609], ["Zr", 0.4455, 0.182, 0.873], ["O", 0.9588, 0.0834, 0.2622], ["O", 0.6091, 0.659, 0.5084], ["O", 0.0291, 0.3837, 0.1011], ["O", 0.3446, 0.424, 0.4677], ["O", 0.4923, 0.7809, 0.3282], ["O", 0.1031, 0.1506, 0.5066], ["O", 0.9849, 0.9457, 0.4358], ["O", 0.7024, 0.6582, 0.181], ["O", 0.0862, 0.8675, 0.9211], ["O", 0.8456, 0.5808, 0.5056], ["O", 0.0159, 0.836, 0.6595], ["O", 0.1618, 0.4894, 0.9577], ["O", 0.4169, 0.5333, 0.0169], ["O", 0.5145, 0.0364, 0.2442], ["O", 0.5097, 0.0214, 0.4819], ["Zr", 0.4013, 0.9145, 0.9543], ["O", 0.2953, 0.8104, 0.828], ["O", 0.3113, 0.679, 0.5311], ["Zr", 0.4471, 0.1559, 0.3729], ["Zr", 0.6788, 0.1257, 0.5966], ["O", 0.3012, 0.2689, 0.9475], ["O", 0.0233, 0.651, 0.8428], ["O", 0.9899, 0.3113, 0.79], ["O", 0.2655, 0.1294, 0.301], ["O", 0.7565, 0.2268, 0.2079], ["O", 0.9684, 0.8522, 0.1344], ["O", 0.5828, 0.978, 0.933], ["O", 0.5143, 0.273, 0.2355], ["O", 0.5785, 0.4909, 0.338], ["O", 0.5173, 0.1685, 0.6955], ["O", 0.8246, 0.391, 0.9794], ["Mg", 0.1611, 0.6995, 0.4298], ["Zr", 0.159, 0.9929, 0.424], ["O", 0.8774, 0.0996, 0.6173], ["O", 0.2847, 0.9189, 0.0969], ["O", 0.47, 0.5366, 0.6383], ["O", 0.7704, 0.8197, 0.3923], ["Zr", 0.6536, 0.5942, 0.6889], ["O", 0.86, 0.1411, 0.9976], ["Zr", 0.2738, 0.1866, 0.1132], ["Mg", 0.2028, 0.2848, 0.4331], ["Zr", 0.152, 0.9285, 0.7573], ["Mg", 0.8026, 0.5061, 0.122], ["O", 0.2673, 0.5804, 0.7717], ["O", 0.1084, 0.1271, 0.0777], ["O", 0.0903, 0.5608, 0.3139], ["O", 0.3558, 0.5837, 0.261], ["Mg", 0.192, 0.6828, 0.9098], ["O", 0.2145, 0.8373, 0.33], ["O", 0.7379, 0.7659, 0.9591], ["Zr", 0.7256, 0.6394, 0.3692], ["Zr", 0.6305, 0.0952, 0.1078], ["O", 0.816, 0.4725, 0.2983]]}, "run_times": ["r²SCAN and HSE06 on the channel's crystal in our DFT code (8 atoms): 8 s on 16 vCPUs (Intel Xeon).", "melt, quench and vibrations of the glass with PET-MAD, 6 runs (108 atoms): 1,157 to 1,258 s each on 4 vCPUs (Intel Xeon).", "r²SCAN relaxation of the glass in our DFT code, 6 runs (108 atoms): 94 to 515 s each on 16 vCPUs (AMD EPYC, Intel Xeon).", "levels of the glass in our DFT code, once with HSE06 and twice with dielectric-dependent PBE0, 6 runs (108 atoms): 250 to 481 s each on 16 vCPUs (AMD EPYC).", "melt and quench of the insulator on the channel with PET-MAD, 10 runs (280 atoms): 632 to 1,877 s each on 16 vCPUs (AMD EPYC, Intel Xeon).", "r²SCAN relaxation of the stack in our DFT code, 10 runs (376 atoms): 176 to 537 s each on 16 vCPUs (AMD EPYC, Intel Xeon)."]}